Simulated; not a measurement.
{"formula": "BaCdO2", "space_group": "Pnma", "property": "effective masses", "method": {"name": "r²SCAN without spin–orbit coupling or phonons, as the bare bands' conductivity masses, averaged over each edge's carriers at 300 K", "program": "The DFT code and BoltzTraP2 26.3.1", "known_error": "In our tests against HSE06 with spin–orbit coupling, r²SCAN's mean masses were 8% off for the electrons of 12 semiconductors and 13% off for the holes of nine, which were mostly too light."}, "notes": ["A carrier's mass is the harmonic mean over directions.", "The distance to the next band is the least at one k-point, among the states within 0.1 eV of the edge.", "Coordinates of k are in the reciprocal axes of the conventional cell.", "The remaining notes are on the crystal's structure and ground state.", "The gap of an oxide of Zn, Cd, In or tetravalent Sn in r²SCAN is often half the real one."], "values": {"electron_mass_mₑ": 0.34, "electron_masses_by_direction_mₑ": {"along c": 0.33, "along a": 0.34, "along b": 0.35}, "electron_density_of_states_mass_mₑ": 0.33, "effective_density_of_conduction_states_at_300_K_per_cm3": 4.8e+18, "conduction_bottom_at": "Γ", "distance_to_the_next_conduction_band_eV": 1.35, "hole_mass_mₑ": 1.7, "hole_masses_by_direction_mₑ": {"along a": 0.73, "along c": 4.0, "along b": 7.1}, "hole_density_of_states_mass_mₑ": 3.9, "effective_density_of_valence_states_at_300_K_per_cm3": 2e+20, "valence_top_at": "near k = (0, 0.41, 0)", "distance_to_the_next_valence_band_eV": 0.0}, "structure": {"cell": {"a": 6.162, "b": 3.67, "c": 11.968}, "sites": [["Ba", "4c", 0.1024, 0.25, 0.1425], ["Cd", "4c", 0.4072, 0.25, 0.8931], ["O", "4c", 0.1451, 0.25, 0.749], ["O", "4c", 0.2192, 0.25, 0.4819]], "relaxed_in": "r²SCAN", "starting_structure": "a measured one from the Crystallography Open Database"}, "ground_state": {"method": "r²SCAN", "program": "dft", "energy_above_hull_meV_per_atom": 0, "magnetic_order": "none"}, "run_times": {"this_property": ["r²SCAN single point with band energies, 5 runs (16 atoms, 36 k-points): from 9 s (bands at 48 k-points) to 18 s (bands at 320 k-points) on 16 vCPUs (AMD EPYC), summing to 74 s.", "r²SCAN single point with band energies, 2 runs (16 atoms, 36 k-points): 11 s (bands at 1 k-point) and 18 s (bands at 35 k-points) on 4 vCPUs (AMD EPYC).", "BoltzTraP2, band interpolation and Boltzmann transport (16 atoms, 4 bands, 463 irreducible k-points): 18 s on 4 vCPUs (AMD EPYC).", "Together these used 23 vCPU-minutes."]}}